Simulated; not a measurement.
{"formula": "K2Zn2Be3F12", "space_group": "P2_13", "property": "Bader charges", "method": {"name": "r²SCAN, with Bader's analysis of the density", "program": "our DFT code", "known_error": "In our tests on over 100 crystals, our DFT code's and VASP's mean charges of an element differed by 0.01 e in the median, and by about 0.3 e at most, in perchlorates, where our DFT code's match a calculation with all the electrons."}, "notes": ["A Bader charge is not an oxidation state: in a salt it's usually smaller, and in an alloy it also counts how the atoms share the space.", "Our own script averages the atoms' charges, and gives any maximum of the density on a bond between two like atoms of a non-metal or metalloid to those atoms.", "The remaining notes are on the crystal's structure and ground state.", "The gap of a halide in r²SCAN is typically 25 to 35% too narrow, by our tests."], "values": {"mean_charges_e": {"K": 0.92, "Zn": 1.55, "Be": 1.78, "F": -0.86}, "mean_basin_volumes_Å3": {"K": 21.0, "Zn": 8.4, "Be": 1.3, "F": 15.1}}, "structure": {"cell": {"a": 9.919}, "sites": [["K", "4a", 0.0629, 0.0629, 0.0629], ["K", "4a", 0.2969, 0.2969, 0.2969], ["Zn", "4a", 0.5838, 0.5838, 0.5838], ["Zn", "4a", 0.8483, 0.8483, 0.8483], ["Be", "12b", 0.0378, 0.7288, 0.1274], ["F", "12b", 0.0068, 0.5805, 0.1557], ["F", "12b", 0.0122, 0.8068, 0.26], ["F", "12b", 0.0237, 0.9414, 0.796], ["F", "12b", 0.0758, 0.184, 0.7447]], "relaxed_in": "r²SCAN", "starting_structure": "a measured one from the Crystallography Open Database"}, "ground_state": {"method": "r²SCAN", "program": "our DFT code", "energy_above_hull_meV_per_atom": 10, "magnetic_order": "none"}, "run_times": {"this_property": ["Our DFT code, r²SCAN single point with Bader charges (76 atoms, 54 k-points): 38 s on 16 vCPUs (AMD EPYC)."]}}